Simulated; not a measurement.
{"formula": "La2Cu2O5", "space_group": "C2/c", "property": "magnetic ground state among collinear orders", "method": {"name": "r²SCAN+U (U = 3 eV on Cu)", "program": "dft", "known_error": "It can choose the wrong order, or give one to a crystal that really has none, and on three antiferromagnets of divalent Cu in our tests, r²SCAN with a U made the strongest coupling 1.3 to 1.9 times the measured one. Its competing phases and elements may have used one too. Put on one zero, their energies agreed within 0.13 meV per atom in nine of ten, but about one magnetic run in fifty ended in another state."}, "notes": ["The moments are spins alone, and a site's is that within a sphere whose radius is about 0.4 of its atom's shortest bond.", "A label such as Cu1 counts that element's sites, in the structure's order.", "A real form can lie above another if it is made at high pressure or temperature. DFT can also misrank two forms, as r²SCAN puts rutile above anatase, and hcp Co above bcc.", "In our tests on ten oxides and oxychlorides of divalent Cu, the gap in r²SCAN with a U missed measured ones by 0.4 eV on average, and was from 1.0 too narrow to 0.4 too wide."], "caution": "Some of these results are doubtful; see the notes after them.", "structure": {"cell": {"a": 13.862, "b": 3.757, "c": 27.561, "beta": 102.8}, "sites": [["La", "8f", 0.1238, 0.2429, 0.402], ["La", "8f", 0.1369, 0.2732, 0.2683], ["La", "8f", 0.1534, 0.2903, 0.1354], ["Cu", "8f", 0.007, 0.2311, 0.6807], ["Cu", "8f", 0.0138, 0.2549, 0.5392], ["Cu", "8f", 0.1846, 0.127, 0.0289], ["O", "4e", 0, 0.7691, 0.25], ["O", "8f", 0.0076, 0.2696, 0.1808], ["O", "8f", 0.0118, 0.2437, 0.6097], ["O", "8f", 0.0409, 0.2439, 0.0347], ["O", "8f", 0.1723, 0.2776, 0.9615], ["O", "8f", 0.1718, 0.199, 0.8379], ["O", "8f", 0.1874, 0.212, 0.7082], ["O", "8f", 0.2024, 0.189, 0.586]], "relaxed_in": "r²SCAN+U (U = 3 eV on Cu)", "starting_structure": "a calculated one from the Materials Project"}, "values": {"magnetic_order": "antiferromagnetic", "kind_of_order_is_decided_in_this_method": true, "net_moment_μB_per_formula_unit": 0.0, "site_moments_μB": {"Cu1": [0.59, -0.59], "Cu2": [0.63, -0.63], "Cu3": [0.63, -0.63], "O4": [0.14, -0.14, 0.01, -0.01], "O5": [0.17, -0.17], "O8": [0.06, -0.06]}, "list_of_orders": [{"order": "the ground state's order (spins opposed in half of the Cu2–Cu2 pairs at 2.80 Å, none of the Cu3–Cu3 pairs at 2.81 Å, none of the Cu2–Cu3 pairs at 2.84 Å, all of the Cu1–Cu1 pairs at 3.76 Å, all of the Cu2–Cu2 pairs at 3.76 Å and all of the Cu1–Cu1 pairs at 3.87 Å)", "energy_meV_per_magnetic_atom": -87}, {"order": "spins opposed in all of the Cu2–Cu2 pairs at 2.80 Å, half of the Cu3–Cu3 pairs at 2.81 Å, none of the Cu2–Cu3 pairs at 2.84 Å, all of the Cu1–Cu1 pairs at 3.76 Å, all of the Cu2–Cu2 pairs at 3.76 Å and all of the Cu1–Cu1 pairs at 3.87 Å", "energy_meV_per_magnetic_atom": -87}, {"order": "spins opposed in none of the Cu2–Cu2 pairs at 2.80 Å, half of the Cu3–Cu3 pairs at 2.81 Å, none of the Cu2–Cu3 pairs at 2.84 Å, all of the Cu1–Cu1 pairs at 3.76 Å, all of the Cu2–Cu2 pairs at 3.76 Å and all of the Cu1–Cu1 pairs at 3.87 Å", "energy_meV_per_magnetic_atom": -85}, {"order": "parallel spins", "energy_meV_per_magnetic_atom": 0}]}, "ground_state": {"method": "r²SCAN+U", "program": "dft", "energy_above_hull_meV_per_atom": 27}, "notes_on_the_results": {"notes": ["By their coarse meshes of k-points, the list's energies can be several meV off.", "Another structure of this formula, a measured one (COD 2005541) in space group Pbam, lies 9 meV per atom below the crystal.", "Spins are opposed in half of the Cu2–Cu2 pairs at 2.80 Å and in none of the Cu3–Cu3 pairs at 2.82 Å. The pairs that O bridges at over 140° are Cu–O–Cu at 3.76 to 3.92 Å (155 to 180°), all opposed.", "This is the lowest state found from 71 collinear starts. The list's distances and energies, per Cu, are from rougher runs with fewer k-points, on the structure relaxed from parallel spins. With the two compared states relaxed and with the full k-points, this state lies 89 meV per Cu below parallel spins. The list leaves out further states, from −84 up. In the list, the state at 0 is a metal.", "The electrons with a U may settle in several states, and this is the lowest that a search found in this cell."]}}